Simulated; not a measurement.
{"formula": "Ca2Cd3O5", "space_group": "C2/m", "property": "spin–orbit splittings at the band edges", "method": {"name": "r²SCAN with spin–orbit coupling", "program": "dft", "known_error": "In our tests on 11 semiconductors with no atom heavier than tellurium, r²SCAN's split-off energies were typically 5% under the measured ones (in Carrier and Wei, arXiv:cond-mat/0403409), while its gaps are usually too narrow, and its spin splittings have had only one test against measurement (Sakano et al., arXiv:1205.3005)."}, "notes": ["The bands, and so the gap, were made self-consistent with spin–orbit coupling, with no atom moved.", "The crystal has an inversion, which with time reversal keeps every level twofold, so no band's spins are split.", "Coordinates of k are in the reciprocal axes of the conventional cell.", "The remaining notes are on the crystal's structure and ground state.", "The gap of an oxide of Zn, Cd, In or tetravalent Sn in r²SCAN is often half the real one."], "values": {"r²SCAN_gap_without_the_coupling_eV": 1.51, "r²SCAN_gap_with_the_coupling_eV": 1.51, "valence_top_at": "near k = (0, 0.55, 0.5)", "conduction_bottom_at": "Γ", "valence_spin_splitting_meV": 0, "valence_spin_splitting_coefficient_α_eV_Å": 0, "conduction_spin_splitting_meV": 0, "conduction_spin_splitting_coefficient_α_eV_Å": 0}, "structure": {"cell": {"a": 10.53, "b": 4.754, "c": 10.612, "beta": 90.05}, "sites": [["Ca", "4i", 0.0507, 0, 0.3499], ["Ca", "4i", 0.1503, 0, 0.0497], ["Cd", "4i", 0.2476, 0, 0.7487], ["Cd", "4i", 0.3492, 0, 0.4496], ["Cd", "4i", 0.4513, 0, 0.1507], ["O", "4i", 0.0491, 0, 0.8502], ["O", "4i", 0.1503, 0, 0.5501], ["O", "4i", 0.2522, 0, 0.2497], ["O", "4i", 0.3499, 0, 0.949], ["O", "4i", 0.4489, 0, 0.6492]], "relaxed_in": "r²SCAN", "starting_structure": "a calculated one from the Open Quantum Materials Database"}, "ground_state": {"method": "r²SCAN", "program": "dft", "energy_above_hull_meV_per_atom": 0, "magnetic_order": "none"}, "notes_on_the_results": {"notes": ["Without the coupling, neither edge is a threefold level that lies clear of the other bands, so no split-off energy is given."]}, "run_times": {"this_property": ["r²SCAN+SOC single point with band energies (20 atoms, 50 k-points, with a search for the band edges over many further k-points): 42 s on 16 vCPUs (Intel Xeon)."]}}